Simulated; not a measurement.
{"step": "Si–Si + H₂ → Si–H + H–Si", "site": "a vacancy of O", "place": "2.4 Å into the amorphous Al₂SiO₅ from interface 1, the Ga face, (0001), of GaN under Al₂SiO₅", "stack": "Al₂SiO₅ on GaN(0001)", "series": ["the reactions of one O vacancy (at O228, a vacancy of O) in a stack of Al₂SiO₅ on GaN(0001), by the reagent", "the step Si–Si + H₂ → Si–H + H–Si, at the O vacancy of amorphous Al₂SiO₅ in a stack of Al₂SiO₅ on GaN(0001), by its depth at interface 1, the Ga face, (0001), of GaN under Al₂SiO₅"], "model": "The clean cell has 275 atoms and is 11.5 × 11.5 Å in the plane. It repeats 13 Å of GaN and 11 Å of amorphous Al₂SiO₅, with no vacuum. The cell is a periodic stack of 13 Å of GaN(0001), at its own r²SCAN lattice in the plane, and 11 Å of amorphous Al₂SiO₅, of about 2.8 g/cm³. The channel's two faces have 14 Ga–O, 7 N–Al, 5 N–Si, 3 N–H and 1 Ga–H bonds. The film has just enough oxygen to close every shell. The learned potentials NEP89 and PET-MAD melted the film and cooled it over about 110 ps, with restraints that kept the faces' chosen bonds, the layers and a small dipole, and kept it from crystallising. It was chosen from several such quenches for a clean gap and a weak field in the channel, in r²SCAN. r²SCAN made and undid 12 defects in it, to let it settle, and relaxed its atoms and its period. A real interface has many local structures, and this is only one model.", "method": "Plane-wave PAW DFT in our DFT code, with waves that fade out about a cutoff of 510 eV and end at 561, the one k-point (¼, ¼, ¼) and 0.01 eV of Gaussian smearing. A model of springs sketched routes for this step, with its possible partners and the sides from which they meet. PET-MAD and another learned potential followed those, and proposed 3 routes. The meta-GGA r²SCAN took a single point at each one's top, and relaxed the ends of each, with all atoms free in a fixed lattice. It ran a climbing-image nudged elastic band of five inner images on 2 of them, and the one with about the lowest top is given, with a preference for the named bonds and for low ends. The screened hybrid HSE06 then relaxed that route's ends and band again. The values in the double range-separated hybrid HISS are single points on HSE06's structures. The values in r²SCAN+rVV10 and the GGA RPBE are single points on r²SCAN's structures. The periodic images of each stage's fitted dipole are removed by this study's own model of layered dielectrics. Every functional's start, top and end were solved with a search for lower electronic states. This is one step at one site of one model, and another mechanism can be lower. The energies have no vibrations, tunnelling or temperature.", "known_errors": "Against 10 measured activation energies of H₂'s reaction with dangling bonds and of the H's loss, with zero-point terms, HSE06 was 0.35 eV off on average (16% of their size). That missed our marks, but beat predicting no change between like cases. The others' mean misses were: HISS 0.36 eV (17%), r²SCAN 0.39 eV (18%). At the Si and Ge of a channel, its barriers counted from H₂ in the gas were on average 0.33 eV too low (21%), and its energies to free an H atom 0.48 eV too high (18%). Some of the measured barriers count from H₂ dissolved in the oxide, which could move that first error by 0.1 eV (6%) either way. Those are all in Si, SiGe, SiC or SiO₂, and no other material's, passivant's or step's energy was checked. In 162 cases drawn at random, a wider search from another seed found a top over 0.1 eV lower in r²SCAN for 11, by up to 1.05 eV (65% of its barrier). In 124 cases, VASP's r²SCAN barrier on the same structures differed by 0.01 eV on average (0.9%). A site alone was relaxed once from the clean stack's structure, with no search for lower forms. ", "notes": ["In r²SCAN another route's start, with the reactants placed otherwise, lies 0.22 eV under this one's, so the barrier from there is that much higher.", "The two paths differ in whether O219–Al222 changes, so some of the functionals' spread may come from that."], "conventions": "The reaction energy is the end's less the start's. Each is this route's own local minimum, with the reactants or the products side by side, and their lowest form can lie well under it. Atoms keep their numbers in the clean stack, but for added ones and the site's own H, which follow those, and z runs across the layers. Each near atom is given in one periodic image, so a bond may cross the cell's edge. An IAO charge is an atom's charge in our DFT code's intrinsic atomic orbitals.", "bonds_in_HSE06": {"broken": ["O219–Al222", "Si238–Si258", "H276–H277"], "formed": ["O198–Al246", "Si238–H277", "Si258–H276"]}, "barrier_eV": {"HSE06": 0.64, "HISS": 0.78, "r²SCAN": 0.5, "r²SCAN+rVV10": 0.51, "RPBE": 0.55}, "reverse_barrier_eV": {"HSE06": 2.67, "HISS": 3.05, "r²SCAN": 2.49, "r²SCAN+rVV10": 2.47, "RPBE": 2.14}, "reaction_energy_eV": {"HSE06": -2.03, "HISS": -2.27, "r²SCAN": -1.99, "r²SCAN+rVV10": -1.96, "RPBE": -1.59}, "eV over the neutral site alone and H₂ in the gas": {"start": {"HSE06": 1.19, "HISS": 1.16, "r²SCAN": 1.14, "r²SCAN+rVV10": 1.03, "RPBE": 1.55}, "top": {"HSE06": 1.83, "HISS": 1.94, "r²SCAN": 1.64, "r²SCAN+rVV10": 1.54, "RPBE": 2.1}, "end": {"HSE06": -0.84, "HISS": -1.11, "r²SCAN": -0.85, "r²SCAN+rVV10": -0.93, "RPBE": -0.04}}, "agreement_of_the_functionals": {"spread_of_the_barrier": "0.28 eV, or 44% of HSE06's barrier", "all_give_the_reaction_energy_one_sign": true}, "paths": {"HSE06": {"distance_along_it_angstrom": [0.0, 1.18, 3.0, 4.95, 5.6, 8.02, 10.28], "uncorrected_energy_eV": [0.0, 0.09, 0.66, -0.75, -0.66, -1.92, -2.03], "lengths_angstrom": {"O198–Al246": [3.16, 3.15, 3.12, 2.27, 2.07, 2.05, 2.06], "O219–Al222": [2.1, 2.06, 1.96, 1.99, 1.98, 1.96, 2.51], "Si238–Si258": [2.55, 2.52, 2.76, 3.59, 3.5, 3.47, 3.66], "Si238–H277": [3.1, 2.55, 1.78, 1.46, 1.46, 1.44, 1.45], "Si258–H276": [2.4, 2.38, 2.63, 3.14, 2.87, 1.5, 1.45], "H276–H277": [0.75, 0.75, 1.04, 2.59, 2.53, 1.81, 1.79]}}, "r²SCAN": {"distance_along_it_angstrom": [0.0, 1.21, 3.07, 4.84, 6.4, 8.24, 10.11], "uncorrected_energy_eV": [0.0, 0.1, 0.52, -0.73, -0.9, -1.88, -1.99], "lengths_angstrom": {"O198–Al246": [3.17, 3.15, 3.12, 2.56, 2.09, 2.07, 2.04], "Si238–Si258": [2.55, 2.51, 2.75, 3.52, 3.26, 3.48, 3.63], "Si238–H277": [3.12, 2.55, 1.76, 1.46, 1.45, 1.44, 1.45], "Si258–H276": [2.41, 2.4, 2.67, 3.11, 1.7, 1.49, 1.45], "H276–H277": [0.74, 0.75, 1.04, 2.51, 2.02, 1.84, 1.82]}}}, "hydrogen's_vibrations_in_r²SCAN": {"moving_atoms_with_all_others_held": ["H276", "H277"], "harmonic_modes_per_cm": {"start": [334, 544, 589, 626, 932, 4303], "top": ["268i", 509, 935, 1178, 1338, 1486], "end": [722, 786, 886, 1015, 2333, 2397], "H₂ in the gas": [4437]}, "zero_point_energy_to_add_eV": {"barrier": {"H": -0.117, "D": -0.083}, "top_over_H₂_in_the_gas": {"H": 0.06, "D": 0.04}, "reverse_barrier": {"H": -0.167, "D": -0.118}, "reaction_energy": {"H": 0.05, "D": 0.036}}}, "rates": {"about": "Estimates as (kT/h) exp(−barrier/kT), with any zero-point term above, and with no entropy or tunnelling. They are for atoms that already lie as at that end, so the supply of a reactant isn't in them. A barrier under 0.15 eV has none, nor has a path with no top between its ends, or an end that is held or that lies over a dip. The isotope ratio is from the harmonic partition functions of the modes above. An error of 0.1 eV is a factor of 18 at 125 °C, and of 6 at 400 °C.", "forward at 125 °C": {"log10_per_second": {"HSE06": 6.3, "HISS": 4.5, "r²SCAN": 8.1, "r²SCAN+rVV10": 7.9, "RPBE": 7.4}, "spread_in_decades": 3.6, "rate_over_that_with_D_for_every_moving_H": 3.8}, "forward at 400 °C": {"log10_per_second": {"HSE06": 9.2, "HISS": 8.2, "r²SCAN": 10.3, "r²SCAN+rVV10": 10.2, "RPBE": 9.9}, "spread_in_decades": 2.1, "rate_over_that_with_D_for_every_moving_H": 2.6}, "reverse at 125 °C": {"log10_per_second": {"HSE06": -18.8, "HISS": -23.6, "r²SCAN": -16.5, "r²SCAN+rVV10": -16.2, "RPBE": -12.1}, "spread_in_decades": 11.5, "rate_over_that_with_D_for_every_moving_H": 4.2}, "reverse at 400 °C": {"log10_per_second": {"HSE06": -5.6, "HISS": -8.4, "r²SCAN": -4.2, "r²SCAN+rVV10": -4.1, "RPBE": -1.6}, "spread_in_decades": 6.8, "rate_over_that_with_D_for_every_moving_H": 2.4}}, "electrons_in_HSE06": {"gap of GaN, eV": 3.21, "start": {"iao_charges": {"H276": 0.04, "H277": 0.03, "Si238": 1.29, "Si258": 1.38}, "localised orbitals over the valence edge of GaN": [{"eV": 0.01, "spin": "both", "filling": 1.0, "largest_shares": {"Si238": 0.22, "O158": 0.17, "Si258": 0.16, "O154": 0.05}}]}, "top": {"iao_charges": {"H276": -0.16, "H277": 0.0, "Si238": 1.4, "Si258": 1.58}, "localised orbitals over the valence edge of GaN": [{"eV": 1.0, "spin": "both", "filling": 1.0, "largest_shares": {"H276": 0.23, "Si238": 0.12, "H277": 0.11, "N125": 0.09}}]}, "end": {"iao_charges": {"H276": -0.2, "H277": -0.14, "Si238": 1.52, "Si258": 1.54}}}, "ends_in_HSE06": {"start": [{"atom": "H276", "bonds_angstrom": {"H277": 0.745}}, {"atom": "H277", "bonds_angstrom": {"H276": 0.745}}, {"atom": "Si238", "bonds_angstrom": {"O198": 1.602, "O154": 1.642, "O203": 1.703, "Si258": 2.55}, "bond_angles_degrees": [92.8, 101.3, 104.5, 107.4, 109.1, 134.2]}, {"atom": "Si258", "bonds_angstrom": {"O158": 1.609, "O217": 1.621, "O240": 1.707, "Si238": 2.55}, "bond_angles_degrees": [94.3, 95.2, 106.3, 106.6, 127.5, 131.1]}], "end": [{"atom": "H276", "bonds_angstrom": {"Si258": 1.45}}, {"atom": "H277", "bonds_angstrom": {"Si238": 1.454}}, {"atom": "Si238", "bonds_angstrom": {"H277": 1.454, "O154": 1.585, "O198": 1.619, "O203": 1.663}, "bond_angles_degrees": [93.3, 99.6, 104.9, 113.6, 120.7, 124.5]}, {"atom": "Si258", "bonds_angstrom": {"H276": 1.45, "O158": 1.599, "O217": 1.604, "O240": 1.691}, "bond_angles_degrees": [97.2, 101.6, 104.4, 110.6, 113.1, 129.0]}]}, "near_atoms_in_HSE06_angstrom": {"start": {"H277": [0.5, 1.09, -0.73], "H276": [-0.03, 0.6, -0.54], "Si238": [-0.16, -1.56, 0.76], "Si258": [1.82, 0.04, 0.87], "O158": [2.33, -0.29, -0.62], "O154": [0.07, -2.26, -0.71], "O198": [-1.74, -1.4, 1.02], "O151": [-1.91, 1.44, -0.64], "O217": [1.89, 1.65, 1.04], "Ga136": [-1.4, 0.92, -2.48], "Al195": [-0.83, 2.79, 0.0], "Ga143": [1.88, 0.03, -2.39], "O183": [-0.12, 0.05, 3.22], "O240": [2.63, -0.3, 2.34], "N125": [0.02, -0.34, -3.03], "O203": [0.27, -2.98, 1.59], "O152": [0.81, 3.16, -0.74], "O182": [-0.63, 2.68, 1.67], "Al232": [-0.28, 1.79, 3.04], "Al172": [-3.43, 1.2, 0.37], "Al189": [2.41, 3.08, 0.15], "H165": [-3.32, -1.82, -1.0], "Al235": [1.24, -3.86, 0.3], "Al234": [1.77, 0.13, 3.86], "Ga137": [0.9, 3.19, -2.6], "Al170": [-3.42, -1.8, 1.31], "N122": [2.24, 1.86, -3.08], "O270": [-3.19, 1.77, 1.95], "O175": [-4.26, -0.41, 0.49], "Al246": [-0.8, -3.75, 2.92], "Al222": [2.24, 3.39, 3.31], "O219": [0.44, 4.46, 3.47], "Al271": [4.26, 0.58, 3.14]}, "top, those over 0.1 Å from the start": {"H277": [0.0, 0.0, 0.0], "H276": [-0.2, 0.49, -0.9], "Si238": [-0.37, -1.61, 0.65], "Si258": [1.81, 0.08, 0.75], "O158": [2.18, -0.35, -0.72], "O154": [-0.02, -2.34, -0.76], "O198": [-1.91, -1.55, 0.97], "O151": [-2.07, 1.57, -0.48], "Ga136": [-1.3, 0.87, -2.3], "Ga143": [1.82, 0.03, -2.49], "O183": [-0.26, 0.02, 3.09], "O240": [2.28, -0.62, 2.1], "N125": [0.04, -0.4, -3.15], "Al172": [-3.53, 1.29, 0.53], "H165": [-3.42, -1.8, -0.96], "Al234": [1.95, 0.1, 3.67], "Al170": [-3.58, -1.8, 1.38], "O270": [-3.31, 1.85, 2.12], "O175": [-4.37, -0.34, 0.62], "O219": [0.54, 4.47, 3.49], "Al271": [4.82, 0.95, 3.48]}, "end, those over 0.1 Å from the start": {"H277": [-1.0, -0.51, 0.91], "H276": [0.65, 0.14, 1.17], "Si238": [-0.74, -1.93, 0.69], "Si258": [2.05, 0.43, 0.94], "O158": [2.3, 0.01, -0.58], "O154": [-0.27, -2.26, -0.79], "O198": [-2.01, -2.69, 1.34], "O151": [-1.73, 1.35, -0.6], "O217": [2.37, 1.97, 1.23], "Al195": [-0.72, 2.76, 0.01], "O183": [-0.11, 0.1, 3.32], "O240": [2.76, -0.2, 2.34], "O203": [0.36, -2.83, 1.54], "O152": [0.92, 3.02, -0.74], "O182": [-0.49, 2.63, 1.66], "Al232": [-0.23, 1.86, 3.12], "Al172": [-3.3, 1.12, 0.4], "Al189": [2.56, 3.26, 0.07], "Al170": [-3.67, -2.09, 1.47], "O270": [-3.07, 1.7, 1.97], "O175": [-4.13, -0.53, 0.54], "Al246": [-0.94, -3.64, 2.82], "Al222": [2.43, 3.26, 3.13], "O219": [0.28, 4.49, 3.5]}}, "other_routes_in_r²SCAN": ["Its top lies 0.26 eV over the given one's."], "run_times": ["r²SCAN relaxation in our DFT code (275 atoms): 123 s on 16 vCPUs (AMD EPYC).", "r²SCAN single point with a search for lower states in our DFT code, 5 runs (274 to 276 atoms): 134 to 510 s each on 16 vCPUs (AMD EPYC, Intel Xeon).", "sketches of the reaction's routes from a model of springs: 5 s on 2 vCPUs (AMD EPYC).", "searches for saddles and their ends with a learned potential, and not DFT (276 atoms): 72 s on one shared H100.", "r²SCAN single point in our DFT code, 3 runs (276 atoms): 47 to 64 s each on 16 vCPUs (AMD EPYC, Intel Xeon 6975P-C).", "r²SCAN relaxation of a reaction's end in our DFT code, 7 runs (274 to 276 atoms): 115 to 514 s each on 16 vCPUs (AMD EPYC, Intel Xeon, Intel Xeon 6975P-C).", "search of the reaction's routes with the learned potential PET-MAD (276 atoms): 1,347 s on 16 vCPUs (AMD EPYC).", "r²SCAN elastic band in our DFT code, 2 runs (276 atoms): 2,030 to 2,066 s each on 16 vCPUs (AMD EPYC, Intel Xeon 6975P-C).", "HSE06 relaxation in our DFT code (275 atoms): 426 s on 16 vCPUs (AMD EPYC).", "HSE06 single point with a search for lower states in our DFT code (275 atoms): 43 s on one H200.", "HSE06 relaxation of a reaction's end in our DFT code, 2 runs (276 atoms): 492 to 1,360 s each on 16 vCPUs (Intel Xeon).", "HSE06 elastic band in our DFT code (276 atoms): 4,171 s on 32 vCPUs (AMD EPYC).", "HSE06 single point with a search for lower states in our DFT code, 4 runs (274 to 276 atoms): 39 to 40 s each on one H100.", "HSE06 relaxation of a reaction's end in our DFT code (274 atoms): 18 s on one H100.", "HISS single point with a search for lower states in our DFT code, 5 runs (274 to 276 atoms): 54 to 75 s each on one H100.", "RPBE single point with a search for lower states in our DFT code, 5 runs (274 to 276 atoms): 118 to 262 s each on 16 vCPUs (AMD EPYC, Intel Xeon).", "r²SCAN+rVV10 single point with a search for lower states in our DFT code, 5 runs (274 to 276 atoms): 171 to 305 s each on 16 vCPUs (AMD EPYC, Intel Xeon).", "r²SCAN displacements of hydrogen in our DFT code, 3 runs (276 atoms): 487 to 709 s each on 16 vCPUs (AMD EPYC, Intel Xeon)."]}